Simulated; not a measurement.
{"series": "Wet etching of Si(OH)₃–CH₂Si(OH)₃, with 3 further water molecules", "what_changes": "the etchant", "about": "These values are gathered from the members' own records, and the series may have further members that aren't given here. A pair of members is compared in the methods that have both. The methods disagree on it if two put it in opposite orders, each by more than any stated margin, and it's otherwise too close to tell if one is within that margin. Signs are counted likewise. A percentage is null where the mean size is within the margin. Agreement between methods doesn't show that they're right.", "quantities": [{"quantity": "the free-energy barrier at 25 °C, in kJ/mol, as the largest rise from the separate reactants, their complex or an intermediate", "methods_and_checks": ["Each cluster is a free molecule, whose name gives the bond that breaks after a dash, or as atoms 1 and 2 of its SMILES, and one step's rate isn't a film's etch rate. The functionals' values are def2-TZVPD single points by PySCF 2.15.1, in SMD water unless another continuum is named, on B3LYP-D4's structures, which a learned potential proposed, and with B3LYP-D4's vibrations. Any CCSD(T) is Psi4 1.11's DLPNO, with MP2's correction to the basis limit and ωB97M-V's solvation. The separate reactants are the cluster alone, and the etchant with its waters, each at 1 mol/L but for water, which is pure. Every method's barrier is along the path whose top is the lowest found by ωB97M-V, though it may start from a minimum beside that path, and every method's highest free energy is on that same path, which needn't be the lowest by the other methods. These calculations missed their check against measurements. ωB97M-V's barriers are 13 kJ/mol (17%) off on average for molecules in water, and order 49 of 53 clearly different pairs rightly, but its differences are about as far off as the measured ones are large. Against films' etch rates it's 27 kJ/mol (30%) off for Si, Ge and their compounds, and 44 (54%) too low for metals' oxides. It orders only 24 of 35 clear pairs of films rightly, and wrongly makes nitride faster than silica in dilute HF, and Ge slower than Si in H₂O₂.", {"for": ["OH⁻", "H₃O⁺ (hydrolysis)"], "about": "Water's own path also runs in such a bath, so a barrier above water's doesn't mean that this etchant slows the step."}, {"for": ["H₃O⁺ (hydrolysis)"], "about": "H₃O⁺ has to stay beside the bond, and one of its own few waters attacks, so its barrier is probably higher than in a bath. "}], "members": [{"member": "water", "note": "Associative. Its record lists a doubt.", "ωB97M-V": 171.9, "PBE0-D3(BJ)": 164.0, "r²SCAN-D4": 156.7, "LC-ωPBE-D3(BJ)": 181.0, "ωB97M-V in C-PCM": 176.7}, {"member": "OH⁻", "note": "Associative.", "ωB97M-V": 97.7, "PBE0-D3(BJ)": 107.1, "r²SCAN-D4": 104.7, "LC-ωPBE-D3(BJ)": 111.2, "ωB97M-V in C-PCM": 96.0}, {"member": "H₃O⁺ (hydrolysis)", "note": "Dissociative.", "PBE0-D3(BJ)": 152.7, "r²SCAN-D4": 143.6, "LC-ωPBE-D3(BJ)": 166.1, "ωB97M-V in C-PCM": 166.7}, {"member": "HF", "note": "Associative.", "ωB97M-V": 147.8, "PBE0-D3(BJ)": 141.7, "r²SCAN-D4": 134.1, "LC-ωPBE-D3(BJ)": 160.5, "ωB97M-V in C-PCM": 149.6}, {"member": "F⁻", "note": "Associative.", "ωB97M-V": 125.1, "PBE0-D3(BJ)": 123.7, "r²SCAN-D4": 117.1, "LC-ωPBE-D3(BJ)": 146.2, "ωB97M-V in C-PCM": 115.9}, {"member": "HF₂⁻", "note": "Associative.", "ωB97M-V": 147.5, "PBE0-D3(BJ)": 140.1, "r²SCAN-D4": 124.1, "LC-ωPBE-D3(BJ)": 166.8, "ωB97M-V in C-PCM": 143.4}]}, {"quantity": "the path's highest free energy above the separate reactants at 25 °C, in kJ/mol", "methods_and_checks": ["Each cluster is a free molecule, whose name gives the bond that breaks after a dash, or as atoms 1 and 2 of its SMILES, and one step's rate isn't a film's etch rate. The functionals' values are def2-TZVPD single points by PySCF 2.15.1, in SMD water unless another continuum is named, on B3LYP-D4's structures, which a learned potential proposed, and with B3LYP-D4's vibrations. Any CCSD(T) is Psi4 1.11's DLPNO, with MP2's correction to the basis limit and ωB97M-V's solvation. The separate reactants are the cluster alone, and the etchant with its waters, each at 1 mol/L but for water, which is pure. Every method's barrier is along the path whose top is the lowest found by ωB97M-V, though it may start from a minimum beside that path, and every method's highest free energy is on that same path, which needn't be the lowest by the other methods. These calculations missed their check against measurements. ωB97M-V's barriers are 13 kJ/mol (17%) off on average for molecules in water, and order 49 of 53 clearly different pairs rightly, but its differences are about as far off as the measured ones are large. Against films' etch rates it's 27 kJ/mol (30%) off for Si, Ge and their compounds, and 44 (54%) too low for metals' oxides. It orders only 24 of 35 clear pairs of films rightly, and wrongly makes nitride faster than silica in dilute HF, and Ge slower than Si in H₂O₂.", {"for": ["OH⁻", "H₃O⁺ (hydrolysis)"], "about": "Water's own path also runs in such a bath, so a barrier above water's doesn't mean that this etchant slows the step."}, {"for": ["H₃O⁺ (hydrolysis)"], "about": "H₃O⁺ has to stay beside the bond, and one of its own few waters attacks, so its barrier is probably higher than in a bath. "}], "members": [{"member": "water", "ωB97M-V": 171.9, "PBE0-D3(BJ)": 164.0, "r²SCAN-D4": 156.7, "LC-ωPBE-D3(BJ)": 181.0, "ωB97M-V in C-PCM": 176.7}, {"member": "OH⁻", "ωB97M-V": 87.9, "PBE0-D3(BJ)": 91.3, "r²SCAN-D4": 84.2, "LC-ωPBE-D3(BJ)": 107.0, "ωB97M-V in C-PCM": 81.8}, {"member": "H₃O⁺ (hydrolysis)", "PBE0-D3(BJ)": 152.7, "r²SCAN-D4": 143.6, "LC-ωPBE-D3(BJ)": 166.1, "ωB97M-V in C-PCM": 166.7}, {"member": "HF", "ωB97M-V": 147.8, "PBE0-D3(BJ)": 141.7, "r²SCAN-D4": 134.1, "LC-ωPBE-D3(BJ)": 160.5, "ωB97M-V in C-PCM": 149.6}, {"member": "F⁻", "ωB97M-V": 125.1, "PBE0-D3(BJ)": 123.7, "r²SCAN-D4": 113.8, "LC-ωPBE-D3(BJ)": 146.2, "ωB97M-V in C-PCM": 115.9}, {"member": "HF₂⁻", "ωB97M-V": 147.5, "PBE0-D3(BJ)": 140.1, "r²SCAN-D4": 124.1, "LC-ωPBE-D3(BJ)": 166.8, "ωB97M-V in C-PCM": 143.4}]}, {"quantity": "the free energy of the whole reaction with the neutral reagent, between separate molecules with no explicit water at 25 °C, in kJ/mol", "methods_and_checks": ["Each cluster is a free molecule, whose name gives the bond that breaks after a dash, or as atoms 1 and 2 of its SMILES, and one step's rate isn't a film's etch rate. The functionals' values are def2-TZVPD single points by PySCF 2.15.1, in SMD water unless another continuum is named, on B3LYP-D4's structures, which a learned potential proposed, and with B3LYP-D4's vibrations. Any CCSD(T) is Psi4 1.11's DLPNO, with MP2's correction to the basis limit and ωB97M-V's solvation. The separate reactants are the cluster alone, and the etchant with its waters, each at 1 mol/L but for water, which is pure.", "Against eight measured equilibria, ωB97M-V's net reactions are 28 kJ/mol (109%) too favourable for the four in which HF replaces a borate's OH, and 6 (47%) off on average for the rest.", {"for": ["HF"], "about": "Against the NBS tables (Wagman et al., J. Phys. Chem. Ref. Data 11, Suppl. 2, 1982), ωB97M-V in SMD hydrates a lone HF 14 kJ/mol (43%) too weakly, and a water 4 kJ/mol (16%) too strongly, which by itself makes the side with HF too high."}], "members": [{"member": "water", "ωB97M-V": -92.5, "PBE0-D3(BJ)": -86.8, "r²SCAN-D4": -96.4, "LC-ωPBE-D3(BJ)": -86.7, "CCSD(T)": -94.3, "ωB97M-V in C-PCM": -95.8}, {"member": "HF", "ωB97M-V": -126.7, "PBE0-D3(BJ)": -119.6, "r²SCAN-D4": -132.6, "LC-ωPBE-D3(BJ)": -119.7, "CCSD(T)": -129.5, "ωB97M-V in C-PCM": -127.6}], "agreement": {"margin": 4.0, "all methods": {"on_each_member's_sign": {"agree": 2, "disagree": 0}, "on_each_pair's_order": {"agree": 1, "disagree": 0}}, "PBE0-D3(BJ) against ωB97M-V": {"on_each_member's_sign": {"agree": 2, "disagree": 0}, "on_each_pair's_order": {"agree": 1, "disagree": 0}, "mean_difference": 6.4, "mean_absolute_difference_as_percent_of_the_mean_size": 5.8, "mean_absolute_difference_in_changes_between_members_as_percent_of_their_mean_size": 4.1}, "r²SCAN-D4 against ωB97M-V": {"on_each_member's_sign": {"agree": 2, "disagree": 0}, "on_each_pair's_order": {"agree": 1, "disagree": 0}, "mean_difference": -4.9, "mean_absolute_difference_as_percent_of_the_mean_size": 4.5, "mean_absolute_difference_in_changes_between_members_as_percent_of_their_mean_size": 5.8}, "LC-ωPBE-D3(BJ) against ωB97M-V": {"on_each_member's_sign": {"agree": 2, "disagree": 0}, "on_each_pair's_order": {"agree": 1, "disagree": 0}, "mean_difference": 6.4, "mean_absolute_difference_as_percent_of_the_mean_size": 5.8, "mean_absolute_difference_in_changes_between_members_as_percent_of_their_mean_size": 3.5}, "CCSD(T) against ωB97M-V": {"on_each_member's_sign": {"agree": 2, "disagree": 0}, "on_each_pair's_order": {"agree": 1, "disagree": 0}, "mean_difference": -2.3, "mean_absolute_difference_as_percent_of_the_mean_size": 2.1, "mean_absolute_difference_in_changes_between_members_as_percent_of_their_mean_size": 2.9}, "ωB97M-V in C-PCM against ωB97M-V": {"on_each_member's_sign": {"agree": 2, "disagree": 0}, "on_each_pair's_order": {"agree": 1, "disagree": 0}, "mean_difference": -2.1, "mean_absolute_difference_as_percent_of_the_mean_size": 1.9, "mean_absolute_difference_in_changes_between_members_as_percent_of_their_mean_size": 7.0}}}]}